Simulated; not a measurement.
{"formula": "Li4PaO5", "space_group": "I4/m", "property": "relaxed structure and formation energy", "method": {"name": "r²SCAN", "program": "dft", "known_error": "On compounds of Pa to Cm in our tests, with or without rVV10, it missed over 50 measured formation enthalpies by 0.07 to 0.08 eV per atom and 147 volumes by 2.2% on average. Its competing phases and elements may have used any of our builds. Put on one zero, their energies agreed within 0.13 meV per atom in nine of ten, but about one magnetic run in fifty ended in another state."}, "notes": ["A learned potential took the relaxation's first steps, and DFT finished it. No distortion of lower symmetry was looked for, except any that an order of spins or orbitals brings, so the crystal may be unstable against one.", "The values with spin–orbit coupling rest on a further run, with no atom moved and the spins started along c. All the others leave it out. With Pa to Cm we haven't tested the coupling's effect on the formation energy against measurement, and it can differ much between functionals and between programs.", "The hull is built from a list of measured and predicted phases of these elements, in the same method. Most of those were relaxed by a learned potential and then loosely by DFT, which in a few left the potential's cell as it was.", "In our tests the cohesive energies of Th to Cm missed by up to 1 eV per atom.", "The states at the Fermi level are averaged over about 0.1 eV.", "A label such as O1 counts that element's sites, in the structure's order.", "The formation energy is relative to bcc Li, tetragonal Pa and O₂ molecules.", "Our list of phases has no other structure of this formula, so none was compared.", "Few compounds of Pa have been made, so a missing competing phase is likelier than usual.", "Protactinium has no stable isotope, so this crystal is radioactive.", "Without a U, r²SCAN can turn an insulating oxide or halide with moments into a metal.", "r²SCAN can give a metal moments that are too large, or that the real one lacks, and can choose the wrong order."], "structure": {"cell": {"a": 6.767, "c": 4.472}, "sites": [["Li", "8h", 0.1827, 0.4182, 0], ["Pa", "2a", 0, 0, 0], ["O", "2b", 0, 0, 0.5], ["O", "8h", 0.0902, 0.7047, 0]], "relaxed_in": "r²SCAN", "before_relaxation": {"source": "a guess, made by putting other elements into another crystal's structure, and relaxing or resizing it with learned potentials", "space_group": "I4/m", "cell": {"a": 6.74, "c": 4.456}, "sites": [["Li", "8h", 0.1831, 0.4153, 0], ["Pa", "2a", 0, 0, 0], ["O", "2b", 0, 0, 0.5], ["O", "8h", 0.0934, 0.7047, 0]]}}, "values": {"formation_energy_eV_per_atom": -2.561, "energy_above_hull_meV_per_atom": 63, "cohesive_energy_eV_per_atom": 5.25, "band_gap_eV": 0.0, "states_at_fermi_level_per_eV_per_atom": 0.33, "unenhanced_sommerfeld_coefficient_mJ_per_K2_per_mol_of_atoms": 0.77, "density_g_per_cm3": 5.49, "volume_Å3_per_atom": 10.24, "magnetic_order": "ferromagnetic", "kind_of_order_is_decided_in_this_method": true, "net_moment_μB_per_formula_unit": 1.0, "formation_energy_with_spin_orbit_eV_per_atom": -2.594, "band_gap_with_spin_orbit_eV": 0.0, "states_at_fermi_level_with_spin_orbit_per_eV_per_atom": 0.35, "dimensions_of_bonding": 3, "is_polar": false, "nearest_neighbours_Å": {"Li–O": 2.02, "Pa–O": 2.09}, "neighbours": {"Li": "6 O at 2.02 to 2.35 Å [LiO₆ octahedron, uneven bonds, angles 85 to 96°]", "Pa": "6 O (4 at 2.09 and 2 at 2.24 Å) [PaO₆ octahedron]", "O1": "4 Li at 2.22 Å and 2 Pa at 2.24 Å", "O2": "5 Li at 2.02 to 2.35 Å and 1 Pa at 2.09 Å"}, "shortest_distances_of_other_pairs_Å": {"Li–Li": 2.71, "Li–Pa": 3.09}, "lowest_mixture_of_other_formulas": [{"formula": "Li3PaO4", "space_group": "I4/mmm", "share_of_atoms": 0.8, "formation_energy_eV_per_atom": -2.898, "structure_is_by_analogy": true}, {"formula": "Li2O2", "space_group": "P6_3/mmc", "share_of_atoms": 0.2, "formation_energy_eV_per_atom": -1.528, "structure_is_from": "the Materials Project"}], "energy_above_that_mixture_meV_per_atom": 63}, "notes_on_the_results": {"notes": ["Through its 6 O, Li shares edges with 9 Li and 3 Pa, and corners with 5 Li (Li–O–Li 172 to 180°) and 1 Pa. Through its 6 O, Pa shares edges with 12 Li, and corners with 4 Li and 2 Pa (Pa–O–Pa 180°).", "The relaxed crystal is itself among the listed phases, one built by analogy with a form of Li₄UO₅.", "Spin–orbit coupling takes its largest spin moment from 0.19 to 0.13 μB."]}, "run_times": {"relaxation_and_ground_state": ["The learned potential PET-MAD, first guess at the structure, which DFT may not use (10 atoms): 12 s on 4 vCPUs (AMD EPYC).", "r²SCAN single point, 6 runs (10 atoms): from 10 s (96 k-points, spin-polarised) to 51 s (256 k-points, spin-polarised, light settings) on 4 vCPUs (Intel Xeon), summing to 2.1 min.", "r²SCAN single point, 4 runs (spin-polarised): from 5 s (10 atoms, 864 k-points) to 16 s (20 atoms, 128 k-points, light settings) on 16 vCPUs, summing to 38 s.", "r²SCAN relaxation (10 atoms, 360 k-points, spin-polarised, 7 steps): 10 s on 16 vCPUs (Intel Xeon).", "r²SCAN single point with band energies, 2 runs (10 atoms, 864 k-points, spin-polarised): 11 s (bands at 21 k-points) and 22 s (bands at 282 k-points) on 16 vCPUs (Intel Xeon).", "r²SCAN single point with density of states (10 atoms, 7×7×7 k-mesh, 14×14×14 k-mesh for the density of states, spin-polarised): 9 s on 16 vCPUs (Intel Xeon).", "r²SCAN+SOC single point with density of states (10 atoms, 7×7×7 k-mesh, 14×14×14 k-mesh for the density of states): 29 s on 16 vCPUs (Intel Xeon).", "Together these used 41 vCPU-minutes."]}}